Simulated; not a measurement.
{"material": "amorphous Si₄₆Ag₁₃Ge₁₀Te₃₁", "family": "selector and phase-change alloys", "design": {"base": "Si", "second": "Ag", "second_percent": 13, "third": "Ge", "third_percent": 10, "fourth": "Te", "fourth_percent": 31}, "nominal_atomic_percent": {"Ag": 13.0, "Ge": 10.0, "Si": 46.0, "Te": 31.0}, "method": "One cell of this glass, which learned potentials quenched from the melt and DFT then relaxed. One cell's values scatter about the glass's. The melts were cooled under a load, which was chosen to bring six trial glasses near their measured densities. So fast a quench leaves more disorder than a real glass has, and the composition may really crystallise or unmix. VASP then calculated the cells in r²SCAN+rVV10 at one k-point, without spin. A cell counts as relaxed if no force is over 0.15 eV/Å. A learned potential proposes how the ions follow a strain or a field, and directions in which it slides are pinned. That can leave one cell's modulus a fifth too high. The moduli are Voigt's averages, an upper bound. Neighbours are counted within 0.4 Å of the sum of their covalent radii but not across four-membered rings, and their means are over the atoms. The mean bond length averages each kind of bond's median. The formation energy is from the elements' crystals and molecules, whose runs had their own cutoff and k-meshes, with no correction. The electrons' responses are plain r²SCAN's. The spectrum is of independent electrons on a finer mesh, with the empty bands raised by HSE06's shift. Tauc's line is fitted where α is 100,000 to 400,000 per cm. The index is at 1550 nm, from that spectrum alone. The index leaves out the defects' absorption, below the Tauc gap or under 0.25 eV in r²SCAN. A nearly gapless cell's index can be a fifth from the others'.", "check_against_measurements": {"summary": "Against measurements on chalcogenide films and glasses, this method's mean error, and its root-mean-square error in a change, were: density 3% low and 4% (32 cases, and 1 with no value); Young's modulus 14% low and 20% (32 cases); index 7% high and 11% (18 cases); dielectric constant κ 4% high and 24% (8 cases, and 2 with no value); Tauc gap 22% low and 29% (27 cases). Over amorphous materials of all sorts, they were 1% high and 2% for 50 bond lengths, and 1% high and 13% for 53 coordination numbers. Between like materials the Tauc gap did no better than predicting no change. There were too few cases to judge dielectric constant κ. No formation energy or thermal conductivity was compared.", "properties": {"density": {"bar": "met", "least_change_taken_as_resolved": "10%"}, "Young's modulus": {"bar": "missed, with an error in a change of 20%, against a bar of 13% and 44% for predicting no change", "least_change_taken_as_resolved": "22%"}, "refractive index": {"bar": "missed, with an error in a change of 11%, against a bar of 3.5% and 22% for predicting no change", "least_change_taken_as_resolved": "13%"}, "mean bond length": {"bar": "missed, with an error in a change of 2.7% among films, against a bar of 2% and 22% for predicting no change", "least_change_taken_as_resolved": "4%"}, "mean coordination number": {"bar": "missed, with an error in a change of 13% (15% among films), against a bar of 10% and 69% for predicting no change", "least_change_taken_as_resolved": "17%"}}, "failed": {"Tauc gap, between like materials": "an error in a change of 29%, against a bar of 9% and 24% for predicting no change"}}, "atoms_in_the_cell": {"Ag": 14, "Ge": 10, "Si": 47, "Te": 32}, "density_g_per_cm3": 4.916, "youngs_modulus_gpa": 55.818, "mean_coordination": 3.903, "mean_bond_length_angstrom": 2.579, "formation_energy_ev_per_atom": 0.157, "bulk_modulus_gpa": 43.228, "shear_modulus_gpa": 21.722, "failures": [], "structure_from_the_learned_potential": {"cubic_cell_side_angstrom": 13.636, "positions_angstrom": {"Ag": [[8.648, 4.969, 7.102], [4.609, 4.608, 12.451], [9.875, 6.061, 9.39], [2.259, 0.104, 11.171], [7.036, 13.456, 3.178], [12.783, 10.29, 3.145], [1.637, 12.135, 8.669], [8.97, 1.349, 1.197], [10.119, 11.234, 2.293], [7.053, 10.659, 3.852], [8.341, 11.685, 6.392], [3.618, 13.275, 6.863], [8.253, 3.857, 9.868], [6.866, 2.832, 7.638]], "Ge": [[11.095, 13.472, 0.763], [9.567, 2.448, 3.411], [1.412, 8.717, 6.722], [10.273, 10.528, 4.932], [8.848, 6.899, 3.151], [10.986, 3.727, 9.705], [4.006, 1.309, 1.083], [11.772, 13.564, 10.326], [11.748, 8.236, 10.909], [1.882, 10.868, 10.936]], "Si": [[13.371, 4.261, 4.574], [4.142, 5.241, 1.135], [10.524, 1.775, 11.07], [12.573, 11.116, 5.593], [3.844, 6.724, 11.576], [5.869, 9.424, 10.051], [8.255, 0.98, 8.645], [6.192, 10.538, 1.565], [0.004, 5.144, 12.247], [2.066, 5.855, 7.838], [4.404, 12.553, 11.463], [7.318, 3.026, 0.483], [10.875, 0.547, 4.282], [1.931, 5.608, 1.772], [7.413, 7.14, 1.176], [3.12, 5.746, 5.683], [11.73, 7.675, 8.42], [1.405, 5.88, 4.079], [13.342, 4.445, 10.015], [5.397, 0.16, 13.116], [8.304, 11.905, 10.938], [12.539, 0.694, 2.571], [0.673, 3.952, 0.606], [10.281, 13.293, 8.415], [8.466, 0.665, 10.969], [10.914, 9.964, 12.459], [9.392, 8.284, 5.112], [0.006, 2.859, 2.624], [8.601, 9.853, 12.066], [12.069, 5.191, 6.35], [13.359, 5.985, 8.223], [3.683, 6.841, 9.212], [6.923, 9.046, 13.537], [11.83, 12.189, 12.353], [6.775, 1.778, 12.196], [6.145, 11.745, 10.121], [2.077, 2.431, 3.818], [5.326, 3.28, 1.656], [3.782, 3.582, 5.021], [5.051, 8.685, 12.095], [3.732, 10.54, 12.456], [5.815, 3.5, 3.896], [1.626, 6.868, 12.313], [2.899, 0.411, 3.004], [9.172, 12.548, 4.145], [5.255, 6.958, 6.008], [10.342, 6.811, 6.708]], "Te": [[5.109, 7.279, 2.222], [1.75, 11.338, 6.024], [12.056, 13.487, 6.504], [10.567, 4.958, 2.965], [0.705, 2.316, 5.917], [4.195, 2.303, 7.115], [5.594, 3.076, 10.439], [13.602, 7.93, 4.548], [0.598, 11.887, 12.986], [6.348, 12.91, 7.886], [11.22, 2.405, 13.368], [8.089, 8.142, 10.171], [11.187, 9.041, 1.169], [3.693, 10.952, 1.313], [2.045, 3.693, 9.268], [10.836, 3.054, 7.137], [0.325, 0.859, 9.416], [7.82, 5.307, 13.134], [4.584, 12.743, 4.248], [11.352, 6.161, 12.507], [7.472, 1.921, 4.962], [5.863, 5.816, 8.217], [1.34, 7.904, 0.917], [0.74, 8.412, 10.565], [0.758, 12.669, 2.866], [12.903, 9.919, 7.899], [9.599, 10.913, 8.853], [7.113, 5.527, 4.791], [7.109, 9.014, 6.041], [4.113, 9.191, 8.264], [2.397, 2.481, 12.979], [7.39, 12.607, 0.494]]}}, "structure_relaxed_by_dft": {"cubic_cell_side_angstrom": 13.717, "positions_angstrom": {"Ag": [[8.834, 4.754, 6.662], [5.177, 4.929, 12.709], [9.672, 6.109, 9.018], [2.189, 0.1, 11.287], [6.928, 13.4, 3.215], [12.886, 10.441, 3.207], [1.714, 12.291, 8.859], [8.899, 1.231, 1.716], [10.316, 11.435, 2.254], [6.806, 10.551, 3.858], [8.23, 11.644, 6.433], [3.671, 13.406, 6.92], [8.287, 3.986, 10.156], [6.876, 2.923, 7.838]], "Ge": [[11.146, 13.668, 0.765], [9.619, 2.647, 3.937], [1.598, 8.836, 6.716], [10.113, 10.532, 5.033], [9.557, 7.437, 2.687], [10.937, 3.898, 9.832], [4.039, 1.336, 1.036], [11.751, 13.686, 10.378], [11.771, 8.222, 10.966], [1.796, 10.926, 11.06]], "Si": [[13.426, 4.36, 4.558], [4.259, 5.274, 1.24], [10.512, 1.855, 11.12], [12.348, 11.053, 5.632], [3.916, 6.694, 11.635], [5.946, 9.479, 10.143], [8.179, 0.954, 8.636], [6.173, 10.597, 1.527], [0.013, 5.162, 12.346], [2.102, 5.892, 7.889], [4.369, 12.64, 11.49], [7.498, 2.979, 0.622], [10.757, 0.415, 4.246], [1.989, 5.598, 1.751], [7.552, 7.267, 1.215], [3.159, 5.718, 5.7], [11.778, 7.781, 8.407], [1.46, 5.922, 4.062], [13.333, 4.514, 10.109], [5.409, 0.138, 13.149], [8.325, 12.001, 10.975], [12.585, 0.665, 2.632], [0.711, 3.926, 0.6], [10.244, 13.359, 8.444], [8.463, 0.693, 10.977], [10.965, 10.086, 12.458], [9.376, 8.243, 5.006], [13.709, 2.873, 2.647], [8.641, 9.967, 12.157], [12.197, 5.257, 6.433], [13.445, 6.103, 8.333], [3.842, 6.735, 9.241], [6.923, 9.104, 13.571], [11.839, 12.343, 12.428], [6.862, 1.761, 12.347], [6.144, 11.818, 10.194], [2.05, 2.412, 3.846], [5.409, 3.238, 1.705], [3.761, 3.514, 5.106], [5.043, 8.741, 12.148], [3.717, 10.612, 12.496], [5.816, 3.349, 4.006], [1.676, 6.84, 12.343], [2.88, 0.44, 2.933], [9.044, 12.46, 4.094], [5.456, 6.655, 5.853], [10.395, 6.825, 6.669]], "Te": [[5.173, 7.404, 2.216], [1.841, 11.504, 6.25], [11.991, 13.46, 6.482], [11.127, 5.438, 2.679], [0.587, 2.291, 5.896], [4.156, 2.335, 7.279], [5.656, 3.175, 10.681], [0.325, 8.156, 4.424], [0.517, 12.033, 13.137], [6.31, 12.907, 7.907], [11.046, 2.498, 13.467], [8.157, 8.151, 10.346], [11.369, 9.19, 1.134], [3.688, 11.054, 1.27], [1.913, 3.66, 9.224], [11.05, 3.071, 7.276], [0.244, 0.894, 9.49], [7.972, 5.327, 13.317], [4.492, 12.797, 4.244], [11.502, 6.27, 12.821], [7.371, 1.691, 5.095], [6.052, 5.777, 8.202], [1.506, 7.937, 0.877], [0.711, 8.407, 10.629], [0.742, 12.772, 3.125], [13.103, 9.982, 7.886], [9.6, 10.94, 8.852], [7.25, 5.401, 4.507], [7.038, 8.852, 5.971], [4.223, 9.127, 8.376], [2.402, 2.474, 13.017], [7.412, 12.721, 0.495]]}}, "run_times": ["melt and quench on the learned potential PET-MAD-S 1.6 (with VASP's single points, to correct its pressure), 6 runs (97 to 103 atoms): 2,835 to 6,716 s each on 4 vCPUs (AMD EPYC, Intel Xeon).", "r²SCAN+rVV10 relaxation in VASP, 6 runs (97 to 103 atoms): 607 to 1,175 s each on 16 vCPUs (AMD EPYC).", "a step, with no result, 4 runs: 60 to 102 s each on 16 vCPUs (AMD EPYC, Intel Xeon).", "r²SCAN+rVV10 elastic constants in VASP, 6 runs (97 to 103 atoms): 573 to 1,263 s each on 16 vCPUs (AMD EPYC, Intel Xeon).", "HSE06 levels in VASP, 4 runs (97 to 103 atoms): 115 to 189 s each on 16 vCPUs (AMD EPYC, Intel Xeon).", "r²SCAN optical spectrum in VASP, 4 runs (97 to 103 atoms): 397 to 534 s each on 16 vCPUs (AMD EPYC, Intel Xeon)."]}